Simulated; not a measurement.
{"formula": "Ta", "space_group": "Im-3m", "property": "sound speeds, the Debye temperature, and rough estimates of the thermal conductivity", "method": {"name": "Christoffel's equation for sound, starting from the crystal as relaxed in r²SCAN+rVV10", "program": "dft", "run_in": "r²SCAN+rVV10", "by_quantity": ["Debye temperature, longitudinal speed of sound, transverse speed of sound: r²SCAN+rVV10, from the elastic constants"], "in_general": "The elastic constants, from strained cells in the ground state's own method, give the speeds and the Debye temperature. Cahill's model gives the conductivity of a glass, and Slack's formula a rough one for the crystal, with no scattering calculated and the anharmonicity guessed from Poisson's ratio. In our test on 51 measured crystals, with r²SCAN's elastic constants, Slack's was typically off by a factor of 2.6, either way. The ground state's own program gives the stresses. Our own scripts fit the elastic constants to them, and apply the published formulas."}, "values": {"longitudinal_sound_speed_of_a_polycrystal_in_km/s": 4.22, "shear_sound_speed_of_a_polycrystal_in_km/s": 2.02, "Debye_mean_of_the_sound_speeds_in_km/s": 2.27, "highest_sound_speed_in_any_direction_in_km/s": 4.32, "lowest_sound_speed_in_any_direction_in_km/s": 1.82, "acoustic_impedance_of_a_polycrystal_in_MRayl": 70.9, "Debye_temperature_from_the_elastic_constants_in_K": 259, "least_lattice_thermal_conductivity_at_300_K_by_Cahill's_model_in_W/(m_K)": 0.63, "lattice_thermal_conductivity_at_300_K_by_Slack's_formula_in_W/(m_K)": null}, "structure": {"cell": {"a": 3.295}, "sites": [["Ta", "2a", 0, 0, 0]], "relaxed_in": "r²SCAN+rVV10", "starting_structure": "a measured one from the Crystallography Open Database"}, "notes_on_the_results": {"notes": ["Sound, from the elastic constants by the DFT code's r²SCAN+rVV10: in a polycrystal 4.22 km/s lengthwise and 2.02 in shear, from a bulk modulus of 208 GPa, a shear modulus of 68.9 GPa and a density of 16.80 g/cm³. Its acoustic impedance is 70.9 MRayl.", "The three waves' speeds in km/s are 4.10, 2.17 and 2.17 along a. Over all directions they range from 1.82 to 4.32.", "Debye temperature: 259 K, from a mean speed of 2.27 km/s, which is over the single crystal's directions and weights the slowest waves most.", "Cahill's model gives 0.63 W/(m K) at 300 K for the conductivity that its lattice would have as a glass, which is roughly the least that it could have.", "In r²SCAN+rVV10 it is a metal, whose electrons carry and scatter heat, so Slack's estimate is left out."]}, "run_times": {"this_calculation": ["r²SCAN+rVV10 relaxation in a fixed cell for the elastic constants, 2 runs (1 atom, 29×29×29 k-mesh, 1 step): 8 s each on 16 vCPUs (AMD EPYC)."]}}